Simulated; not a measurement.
{"formula": "Hf3Rh2CuGaAl2", "space_group": "Amm2", "property": "plasma frequency and Fermi velocity", "method": {"name": "r²SCAN", "program": "The DFT code and BoltzTraP2 26.3.1", "known_error": "In our tests on 28 metals, its plasma frequencies missed the measured ones by 13% in the median and were mostly too high, most of all in the magnets Fe and FeSn, at 1.7 and 2.6 times the measured."}, "notes": ["BoltzTraP2 interpolated the bands from 240 irreducible k-points. The sums over the Fermi surface are at 300 K, without spin–orbit coupling. The plasma frequency is Drude's, unscreened. All electrons are taken to have one mean free path λ, which isn't calculated. Correlations that make electrons heavier are left out."], "values": {"plasma_frequency_eV": 3.49, "rms_fermi_velocity_1e5_m_per_s": 5.73, "resistivity_times_mean_free_path_1e-16_ohm_m2": 25.0, "lowest_plasma_frequency_eV": 1.6, "highest_plasma_frequency_eV": 5.52, "resistivity_times_mean_free_path_along_best_axis_1e-16_ohm_m2": 10.6, "resistivity_times_mean_free_path_along_worst_axis_1e-16_ohm_m2": 88.8}, "structure": {"cell": {"a": 3.329, "b": 12.39, "c": 7.19}, "sites": [["Hf", "2a", 0, 0, 0], ["Hf", "4d", 0, 0.1983, 0.3979], ["Rh", "4e", 0.5, 0.1687, 0.0948], ["Cu", "2a", 0, 0, 0.5968], ["Ga", "2b", 0.5, 0, 0.3377], ["Al", "4e", 0.5, 0.1283, 0.7283]], "relaxed_in": "r²SCAN", "starting_structure": "a calculated one from the Open Quantum Materials Database"}, "ground_state": {"method": "r²SCAN", "program": "dft", "energy_above_hull_meV_per_atom": 16, "magnetic_order": "none"}, "notes_on_the_results": {"notes": ["The plasma frequency is 5.52 eV along a, 1.86 along c and 1.60 along b, with a root mean square of 3.49. On their own k-mesh, these sums have 0.23 states per eV and atom at the Fermi level.", "The resistivity times λ is 10.6 × 10⁻¹⁶ Ω m² along a, 71.3 along c and 88.8 along b, with a harmonic mean of 25.0."]}, "run_times": {"this_property": ["r²SCAN single point with band energies (9 atoms, 288 k-points, bands at 96 k-points): 38 s on 4 vCPUs (AMD EPYC).", "r²SCAN single point with band energies, 2 runs (9 atoms, 288 k-points): 19 s (bands at 240 k-points) and 23 s (bands at 320 k-points) on 16 vCPUs (AMD EPYC).", "BoltzTraP2, band interpolation and Boltzmann transport, 2 runs (9 atoms, 5 bands): 3 s (240 irreducible k-points) and 4 s (96 irreducible k-points) on 4 vCPUs (Intel Xeon).", "Together these used 14 vCPU-minutes."]}}